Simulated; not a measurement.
{"material": "amorphous SiO₂/largely crystalline HfO₂ with an oxide layer of 50% Ac and 50% Ce, at 3.6×10¹⁴ cations/cm²", "family": "thinner and thicker dipole layers between amorphous silica and largely crystalline hafnia", "design": {"dopant": "Ce", "codopant": "Ac", "share": 50, "cations": 4}, "added_cations_1e14_per_cm2": {"Ac": 1.81, "Ce": 1.81}, "method": "Learned potentials made this structure. NEP89 quenched the two films, and PET-MAD relaxed them, and then, with every mass set to 25 u, melted the middle of the stack at 5000 K, held it at 3200 K for 4.5 ps, cooled it to 1400 K in 9 ps and then to 100 K, and relaxed it. r²SCAN at 500 eV (PAW, Γ point, dipole correction) then relaxed it for up to 12 steps, towards 0.12 eV/Å. Atoms tagged 0 stayed where the potentials put them, and those tagged 2 moved as one body. The undoped stacks' and crystalline oxides' values were calculated beforehand in the DFT code, with the same PAW files. A threshold shift is the vacuum step of a blank, which is the same stack with a layer of HfO₂, less this stack's. The blank's layer has as many cations as this one. What HSE06 adds to the blank is taken from a blank with eight. No cell was tested for whether bonds still join the silica to the hafnia.", "check_against_measurements": "At this dose the method failed its check. With La, Al and Y, mean shifts from the blank were 0.165 V off, where predicting no shift gives 0.166, though the three came out in the measured order. From the stack with no layer, which wasn't the check's zero, they were 0.05 V off. The measured values were interpolated or scaled from other doses, and the other elements and quantities are unchecked at this one. No measured shift was compared for Ac. No measured shift was compared for Ce.", "limits": "There is no silicon channel, gate metal or fixed charge, and the layer was put at the interface by hand. The potentials have no explicit long-range electrostatics. PET-MAD's energies favour large dipoles more than r²SCAN's do, so it probably exaggerates differences between layers. The slab's free faces can set its gap. The melt's height is fixed by an assumed volume for each oxide, which the added thickness mostly repeats.", "note": "This is one small glass. Its step scatters from glass to glass by 0.6 to 1.2 V, depending on the layer, so only the mean of many is a prediction. A state's shares are as the DFT code divides it among the atoms, and another division would give other shares.", "zero_of_the_shifts": "The blank only adds HfO₂ to HfO₂, which should shift nothing, yet its vacuum step lies 0.21 ± 0.05 V from that of the stack with no layer, for an unknown cause. So the zero of these shifts is unsure by about that much, and those from the blank were mostly more negative than the measured ones.", "threshold_shift_of_all_cells_V": {"mean": -0.385, "standard_error": 0.079, "cells": 124, "mean_from_the_stack_with_no_layer": -0.179}, "r2SCAN": {"vacuum_step_hafnia_less_silica_eV": -1.831, "slab_gap_eV": 1.664, "highest_filled_state_shares": {"Si": 0.04, "O": 0.93, "Hf": 0.0, "Ac": 0.02, "Ce": 0.01}, "lowest_empty_state_shares": {"Si": 0.0, "O": 0.04, "Hf": 0.0, "Ac": 0.0, "Ce": 0.96}, "threshold_shift_V": -0.576, "largest_force_left_eV_per_angstrom": 0.167, "dopants": {"Ac": {"effective_coordination_number": 7.26, "oxygen_bond_angstrom": 2.616, "share_of_its_oxygens_on_Si": 0.57, "share_of_its_oxygens_on_Hf": 0.64}, "Ce": {"effective_coordination_number": 4.08, "oxygen_bond_angstrom": 2.145, "share_of_its_oxygens_on_Si": 0.5, "share_of_its_oxygens_on_Hf": 0.38}}, "Si_O_Si_bridges": 42, "oxygens_on_one_Si": 12, "O_O_bonds": 0}, "structure_from_the_learned_potentials": {"cell_angstrom": [10.5, 10.5, 28.0], "elements": "Si O O O O O Si O O O O O Si Si O Si O O O Si O O O Si O Si Si Si O O Si Si O Si Si Si O O O Si Si O Si O O Si O O O O O Si O Si O O O O Si O Si O Si O O O O O O O O O O O O O O O Hf Hf O O O O O Hf Hf Hf Hf O O O O O O O Hf O Hf Hf O Hf O Hf Hf O O O O O Hf O O O O O O Hf O O O Hf O O Hf Hf O Hf O O Hf O Hf Hf O Hf O O O O O O Hf Hf O O O Ac O Ce O Ac O O Ce", "tags": "11011111001111111000010010000111011000100000100000101010101000101110011111122212122121211121221121222221222111211212211212111112221221221112221111111111111", "positions_angstrom": [[9.961, 1.402, 11.632], [2.124, 7.175, 12.512], [5.498, 1.942, 7.742], [5.228, 8.143, 11.95], [6.766, 0.277, 13.679], [3.702, 7.289, 10.054], [2.425, 6.619, 9.38], [0.701, 3.323, 16.099], [8.62, 5.064, 6.642], [3.021, 6.167, 7.949], [3.893, 1.109, 12.602], [9.041, 4.638, 11.205], [4.699, 8.468, 10.432], [7.167, 0.14, 12.105], [3.319, 4.752, 12.59], [9.832, 4.27, 12.539], [7.21, 6.514, 11.472], [2.45, 4.68, 5.74], [6.457, 4.384, 7.971], [3.416, 8.642, 6.203], [3.221, 0.674, 7.382], [8.336, 5.975, 9.118], [1.993, 8.897, 6.999], [6.089, 3.212, 6.92], [8.399, 3.887, 16.709], [8.752, 9.887, 7.264], [2.376, 6.126, 6.434], [6.188, 8.374, 7.754], [5.011, 3.895, 5.916], [3.905, 1.722, 9.883], [2.062, 5.617, 12.043], [4.332, 0.733, 11.131], [9.232, 0.253, 5.965], [8.591, 6.129, 10.7], [2.224, 2.847, 16.113], [0.744, 7.982, 7.526], [3.233, 3.182, 7.735], [9.786, 8.64, 7.437], [1.142, 7.582, 9.063], [7.53, 5.58, 7.758], [8.826, 3.444, 6.544], [0.48, 1.343, 7.582], [0.002, 1.269, 6.023], [3.533, 9.895, 5.173], [1.956, 5.475, 10.427], [3.462, 3.5, 6.136], [7.404, 2.807, 6.072], [4.726, 8.61, 7.137], [8.807, 0.345, 8.584], [3.287, 2.171, 5.229], [6.706, 7.382, 13.968], [3.953, 1.818, 8.284], [10.256, 2.695, 12.602], [2.821, 0.724, 5.776], [0.707, 5.073, 12.746], [9.991, 2.781, 5.616], [5.969, 0.528, 11.113], [9.069, 2.975, 8.086], [6.753, 7.747, 12.422], [6.768, 6.92, 7.336], [9.789, 1.638, 8.643], [0.836, 6.633, 6.596], [4.009, 4.367, 14.015], [7.237, 9.408, 7.09], [3.796, 9.793, 10.55], [10.335, 1.872, 10.127], [5.45, 3.677, 14.054], [3.229, 7.18, 5.522], [1.272, 0.677, 5.262], [9.71, 7.186, 11.205], [4.153, 5.742, 14.876], [5.951, 8.523, 9.37], [2.225, 7.696, 16.465], [0.89, 1.796, 18.684], [3.34, 2.109, 19.232], [10.044, 5.345, 22.778], [1.987, 5.351, 22.817], [7.555, 3.603, 21.009], [7.575, 3.602, 18.539], [0.839, 0.096, 22.398], [0.894, 5.746, 18.579], [10.081, 3.595, 20.82], [1.988, 8.844, 22.817], [10.061, 7.276, 16.68], [4.788, 5.357, 22.759], [2.655, 0.361, 18.324], [3.419, 8.85, 21.282], [4.653, 3.664, 18.604], [9.46, 3.199, 15.266], [7.679, 9.07, 12.025], [4.79, 1.856, 22.76], [3.153, 8.835, 19.161], [10.081, 7.097, 20.821], [4.83, 7.102, 20.8], [2.467, 1.274, 16.366], [8.63, 1.791, 19.077], [8.672, 5.353, 21.305], [8.798, 5.133, 19.234], [8.671, 1.853, 21.305], [0.839, 7.098, 22.399], [7.557, 7.105, 21.009], [6.08, 0.105, 22.392], [4.788, 8.854, 22.756], [6.139, 0.248, 18.498], [0.84, 3.596, 22.4], [2.301, 0.097, 20.999], [4.828, 3.6, 20.804], [1.514, 9.039, 14.316], [6.369, 8.951, 19.185], [6.1, 2.21, 19.04], [6.081, 3.604, 22.392], [8.946, 4.548, 13.893], [9.142, 8.863, 19.16], [7.228, 5.355, 22.822], [4.451, 0.208, 17.573], [2.303, 3.6, 21.002], [10.044, 8.853, 22.777], [0.464, 8.865, 16.054], [8.912, 1.478, 14.703], [1.99, 1.846, 22.817], [6.877, 0.264, 16.642], [6.081, 7.104, 22.389], [2.81, 3.726, 17.355], [9.439, 8.881, 14.494], [9.479, 6.919, 18.49], [6.073, 7.045, 18.901], [3.244, 5.153, 19.242], [3.42, 1.849, 21.285], [7.231, 1.856, 22.827], [7.553, 0.106, 21.01], [1.472, 3.823, 18.968], [7.228, 8.856, 22.823], [3.419, 5.352, 21.285], [9.938, 0.254, 18.639], [2.3, 7.1, 20.998], [8.671, 8.855, 21.303], [1.074, 9.682, 17.919], [2.992, 3.263, 14.745], [6.16, 4.99, 19.2], [4.828, 0.103, 20.804], [10.048, 1.847, 22.773], [10.079, 0.093, 20.818], [2.724, 7.087, 18.256], [8.146, 10.291, 15.196], [4.511, 9.334, 14.926], [4.603, 6.838, 17.63], [0.271, 0.075, 12.016], [4.772, 1.186, 14.838], [8.38, 1.109, 11.71], [0.144, 8.55, 12.603], [9.558, 10.342, 16.699], [6.656, 5.544, 15.505], [5.835, 3.733, 17.025], [7.583, 6.823, 17.621], [3.447, 7.859, 14.392]]}, "structure_after_r2SCAN": {"cell_angstrom": [10.5, 10.5, 28.0], "elements": "Si O O O O O Si O O O O O Si Si O Si O O O Si O O O Si O Si Si Si O O Si Si O Si Si Si O O O Si Si O Si O O Si O O O O O Si O Si O O O O Si O Si O Si O O O O O O O O O O O O O O O Hf Hf O O O O O Hf Hf Hf Hf O O O O O O O Hf O Hf Hf O Hf O Hf Hf O O O O O Hf O O O O O O Hf O O O Hf O O Hf Hf O Hf O O Hf O Hf Hf O Hf O O O O O O Hf Hf O O O Ac O Ce O Ac O O Ce", "tags": "11011111001111111000010010000111011000100000100000101010101000101110011111122212122121211121221121222221222111211212211212111112221221221112221111111111111", "positions_angstrom": [[9.99, 1.305, 11.543], [2.258, 6.933, 12.451], [5.498, 1.942, 7.742], [5.351, 8.009, 11.944], [6.797, 0.053, 13.456], [3.712, 7.206, 10.093], [2.426, 6.587, 9.373], [0.737, 2.808, 15.52], [8.62, 5.064, 6.642], [3.021, 6.167, 7.949], [3.982, 1.048, 12.565], [9.122, 4.502, 11.128], [4.737, 8.372, 10.454], [7.216, 0.066, 11.895], [3.397, 4.48, 12.303], [9.881, 4.138, 12.482], [7.373, 6.384, 11.661], [2.45, 4.68, 5.74], [6.457, 4.384, 7.971], [3.416, 8.642, 6.203], [3.221, 0.674, 7.382], [8.287, 5.957, 9.15], [1.993, 8.897, 6.999], [6.089, 3.212, 6.92], [8.401, 3.295, 16.361], [8.752, 9.887, 7.264], [2.376, 6.126, 6.434], [6.188, 8.374, 7.754], [5.011, 3.895, 5.916], [3.882, 1.644, 9.868], [2.126, 5.402, 11.929], [4.37, 0.667, 11.094], [9.232, 0.253, 5.965], [8.66, 6.015, 10.711], [2.294, 2.585, 15.753], [0.744, 7.982, 7.526], [3.233, 3.182, 7.735], [9.786, 8.64, 7.437], [1.17, 7.601, 9.071], [7.53, 5.58, 7.758], [8.826, 3.444, 6.544], [0.48, 1.343, 7.582], [0.002, 1.269, 6.023], [3.533, 9.895, 5.173], [1.916, 5.383, 10.319], [3.462, 3.5, 6.136], [7.404, 2.807, 6.072], [4.726, 8.61, 7.137], [8.807, 0.345, 8.584], [3.287, 2.171, 5.229], [7.033, 7.701, 13.994], [3.953, 1.818, 8.284], [10.242, 2.53, 12.624], [2.821, 0.724, 5.776], [0.789, 4.869, 12.68], [9.991, 2.781, 5.616], [5.999, 0.467, 10.937], [9.069, 2.975, 8.086], [6.923, 7.768, 12.383], [6.768, 6.92, 7.336], [9.789, 1.638, 8.643], [0.836, 6.633, 6.596], [4.19, 4.145, 13.682], [7.237, 9.408, 7.09], [3.823, 9.685, 10.615], [10.394, 1.901, 10.098], [5.635, 3.466, 13.667], [3.229, 7.18, 5.522], [1.272, 0.677, 5.262], [9.829, 7.036, 11.139], [4.417, 5.566, 14.456], [5.96, 8.464, 9.372], [2.302, 7.334, 16.179], [0.903, 1.481, 18.342], [3.358, 1.82, 18.909], [10.136, 4.971, 22.464], [2.079, 4.977, 22.503], [7.648, 3.228, 20.695], [7.683, 3.187, 18.22], [0.931, -0.279, 22.084], [0.973, 5.392, 18.331], [10.174, 3.22, 20.506], [2.081, 8.47, 22.503], [10.185, 6.86, 16.39], [4.881, 4.983, 22.445], [2.746, 0.077, 17.973], [3.512, 8.475, 20.968], [4.712, 3.329, 18.219], [9.45, 2.596, 14.859], [7.777, 9.017, 11.728], [4.883, 1.482, 22.446], [3.16, 8.461, 18.854], [10.173, 6.722, 20.507], [4.922, 6.727, 20.486], [2.684, 1.05, 16.088], [8.665, 1.356, 18.775], [8.764, 4.978, 20.991], [8.887, 4.725, 18.91], [8.764, 1.478, 20.991], [0.932, 6.723, 22.085], [7.65, 6.73, 20.695], [6.172, -0.269, 22.078], [4.881, 8.48, 22.442], [6.288, -0.13, 18.252], [0.933, 3.222, 22.086], [2.393, -0.277, 20.685], [4.921, 3.226, 20.49], [1.694, 8.884, 14.113], [6.477, 8.554, 18.932], [6.151, 1.878, 18.664], [6.174, 3.229, 22.078], [8.938, 4.299, 13.802], [9.265, 8.464, 18.872], [7.321, 4.98, 22.508], [4.574, -0.139, 17.409], [2.396, 3.226, 20.688], [10.137, 8.479, 22.463], [0.539, 8.485, 15.757], [8.995, 0.818, 14.417], [2.083, 1.472, 22.503], [6.96, -0.148, 16.38], [6.174, 6.73, 22.075], [2.718, 3.477, 17.042], [9.668, 8.475, 14.134], [9.578, 6.519, 18.179], [6.153, 6.666, 18.578], [3.351, 4.799, 18.944], [3.513, 1.475, 20.971], [7.324, 1.482, 22.513], [7.646, -0.268, 20.696], [1.526, 3.433, 18.709], [7.321, 8.482, 22.509], [3.512, 4.978, 20.971], [9.995, -0.161, 18.285], [2.393, 6.725, 20.684], [8.764, 8.481, 20.989], [1.167, 9.427, 17.52], [3.194, 3.113, 14.521], [6.247, 4.59, 18.794], [4.92, -0.272, 20.49], [10.141, 1.472, 22.459], [10.172, -0.281, 20.504], [2.798, 6.704, 17.968], [8.068, 9.622, 14.887], [4.629, 9.193, 14.837], [4.677, 6.508, 17.326], [0.327, -0.003, 11.862], [5.019, 1.11, 14.787], [8.401, 1.077, 11.532], [0.419, 8.438, 12.364], [9.487, 9.743, 16.432], [6.835, 5.215, 15.157], [5.723, 3.344, 16.547], [7.677, 6.45, 17.315], [3.628, 7.707, 14.275]]}, "run_times": ["melt and quench of 2 cells with the learned potential PET-MAD, 64 runs (155 atoms): 1,849 to 4,348 s each on 4 vCPUs (AMD EPYC, Intel Xeon).", "r²SCAN relaxation, 128 runs (155 atoms): 403 to 8,822 s each on 16 vCPUs (AMD EPYC, Intel Xeon).", "HSE06 single point, 4 runs (155 atoms): 722 to 1,228 s each on 16 vCPUs (AMD EPYC, Intel Xeon)."]}